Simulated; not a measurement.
{"formula": "VCo4Pt", "space_group": "P6/mmm", "property": "electric field gradients and quadrupole couplings", "method": {"name": "r²SCAN", "program": "dft", "known_error": "These runs use the DFT code's usual PAW data, as the ground state did."}, "notes": ["The gradients are for atoms at rest. Vzz is the tensor's principal value of largest size. A coupling is the size of eQVzz/h, for the isotope's tabulated quadrupole moment Q (Stone, IAEA, INDC(NDS)-0833, 2021).", "Spin–orbit coupling is left out, which can move the gradients at and beside Pt. In our tests it moved some heavy elements' by next to nothing, and Bi's in Bi₂Se₃ by over half.", "We haven't compared a gradient at Pt with measurement, so the known error doesn't cover it.", "The gradients are those of the magnetic state, whose order, uneven filling of the orbitals or slight distortion can give a site a gradient or an asymmetry that the structure's symmetry forbids. Where it makes a site's atoms differ, the largest is given. An NQR line leaves out the hyperfine field of that order, which would split it.", "The remaining notes are on the crystal's structure and ground state.", "r²SCAN puts the magnetic metals Cr, Fe and Co too low in energy beside many of their compounds, so one that has been made can seem unstable, most of all where that element is among its competing phases.", "r²SCAN can give a metal moments that are too large, or that the real one lacks, and can choose the wrong order."], "caution": "Some of these results are doubtful; see the notes after them.", "structure": {"cell": {"a": 4.062, "c": 5.068}, "sites": [["V", "1a", 0, 0, 0], ["Co", "4h", "1/3", "2/3", 0.2442], ["Pt", "1b", 0, 0, 0.5]], "relaxed_in": "r²SCAN", "starting_structure": "a calculated one from the Alexandria database"}, "values": {"sites": {"V": {"Vzz_1e21_V_per_m2": -2.04, "asymmetry": 0.0, "isotope": "51V", "quadrupole_coupling_size_MHz": 2.56, "highest_NQR_line_MHz": 0.548}, "Co": {"Vzz_1e21_V_per_m2": 3.37, "asymmetry": 0.0, "isotope": "59Co", "quadrupole_coupling_size_MHz": 34.2, "highest_NQR_line_MHz": 7.34}, "Pt": {"Vzz_1e21_V_per_m2": 13.0, "asymmetry": 0.0, "Vzz_axis": "along c (towards a neighbouring V)"}}}, "ground_state": {"method": "r²SCAN", "program": "dft", "energy_above_hull_meV_per_atom": 132, "magnetic_order": "ferrimagnetic"}, "notes_on_the_results": {"notes": ["By Löwdin's projections in the DFT code, Pt's d orbitals hold 9.00 electrons, and dxy + dx²−y² − (dxz + dyz)/2 − dz² is +0.09, with z along the axis of Vzz. These counts move charge from anions to cations, so they compare only between sites with like neighbours, and to about 0.03 electron. A positive imbalance makes Vzz more positive, but uneven p orbitals, which aren't counted, often outweigh it.", "The gradient at Pt is what is left of large parts that cancel.", "At V and Co, a coarser mesh of k-points may change the gradient by up to a quarter, or by 0.04 × 10²¹ V/m² where it is small."]}, "run_times": {"this_property": ["r²SCAN single point with electric field gradients (6 atoms, 6,400 k-points, spin-polarised): 3.7 min on 4 vCPUs (Intel Xeon).", "r²SCAN single point with electric field gradients on a coarser k-mesh as a check (6 atoms, 3,328 k-points, spin-polarised): 1.9 min on 4 vCPUs (Intel Xeon).", "r²SCAN single point (6 atoms, 1,440 k-points, spin-polarised): 86 s on 4 vCPUs (Intel Xeon).", "Together these used 28 vCPU-minutes."]}}